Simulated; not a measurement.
{"formula": "Ag2AlSbS4", "space_group": "P1", "property": "relaxed structure and formation energy", "method": {"name": "r²SCAN", "program": "dft", "known_error": "On compounds other than oxides and halides in our tests, it missed measured formation enthalpies by 0.06 eV per atom and volumes by 1.6% on average. Its competing phases and elements may have used any of our builds. Put on one zero, their energies agreed within 0.13 meV per atom in nine of ten, but about one magnetic run in fifty ended in another state."}, "notes": ["The values with spin–orbit coupling rest on a further run, with no atom moved. All the others leave it out.", "The hull is built from a list of measured and predicted phases of these elements, in the same method. Most of those were relaxed by a learned potential and then loosely by DFT, which in a few left the potential's cell as it was.", "In our tests the cohesive energies of 22 transition metals missed by 0.4 eV per atom on average, and a compound carries its elements' errors in proportion.", "A label such as Ag1 counts that element's sites, in the structure's order.", "The formation energy is relative to fcc Ag, fcc Al, rhombohedral Sb and orthorhombic S₈.", "Our list of phases has no other structure of this formula, so none was compared.", "r²SCAN puts Cu's and Ag's filled d levels too high, so such a compound's gap is typically 0.6 to 1.1 eV too narrow, and can close."], "caution": "Some of these results are doubtful; see the notes after them.", "structure": {"cell": {"a": 5.236, "b": 6.054, "c": 6.689, "alpha": 107.03, "beta": 114.08, "gamma": 91.05}, "sites": [["Ag", "1a", 0, 0, 0], ["Ag", "1a", 0.1955, 0.7366, 0.4715], ["Al", "1a", 0.7228, 0.2646, 0.52], ["Sb", "1a", 0.5446, 0.5144, 1.0092], ["S", "1a", 0.0645, 0.5931, 0.7588], ["S", "1a", 0.3604, 0.3904, 0.2597], ["S", "1a", 0.5554, 1.1181, 0.7234], ["S", "1a", 0.8178, 0.9659, 0.2942]], "relaxed_in": "r²SCAN", "before_relaxation": {"source": "a calculated one from the Alexandria database", "space_group": "P1", "cell": {"a": 5.434, "b": 6.107, "c": 6.643, "alpha": 106.98, "beta": 112.59, "gamma": 90.19}, "sites": [["Ag", "1a", 0, 0, 0], ["Ag", "1a", 0.228, 0.605, 0.4425], ["Al", "1a", 0.7549, 0.123, 0.454], ["Sb", "1a", 0.5317, 0.3926, 0.9115], ["S", "1a", 0.0554, 0.4514, 0.6956], ["S", "1a", 0.418, 0.2788, 0.2123], ["S", "1a", 0.5741, 0.9884, 0.6609], ["S", "1a", 0.862, 0.8208, 0.2404]]}}, "values": {"formation_energy_eV_per_atom": -0.496, "energy_above_hull_meV_per_atom": 92, "cohesive_energy_eV_per_atom": 3.46, "band_gap_eV": 1.38, "gap_is_direct": false, "least_direct_gap_eV": 1.63, "density_g_per_cm3": 4.48, "volume_Å3_per_atom": 22.85, "magnetic_order": "none", "formation_energy_with_spin_orbit_eV_per_atom": -0.492, "band_gap_with_spin_orbit_eV": 1.33, "least_direct_gap_with_spin_orbit_eV": 1.57, "dimensions_of_bonding": 3, "is_polar": true, "nearest_neighbours_Å": {"Al–S": 2.2, "Sb–S": 2.52, "Ag–S": 2.53}, "neighbours": {"Ag1": "4 S (1 at 2.57, 1 at 2.58 and 2 at 2.63 Å) [AgS₄, with angles of 98 to 131°]", "Ag2": "4 S at 2.53 to 2.64 Å [AgS₄, with angles of 91 to 127°]", "Al": "4 S at 2.20 to 2.32 Å [AlS₄ tetrahedron, angles 103 to 120°]", "Sb": "4 S at 2.52 to 2.78 Å [SbS₄, with angles of 93 to 147°]", "S1, S2, S3 and S4": "1 Al at 2.20 to 2.32 Å, 1 Sb at 2.52 to 2.78 Å and 2 Ag at 2.53 to 2.64 Å"}, "shortest_distances_of_other_pairs_Å": {"Ag–Sb": 3.43, "Al–Sb": 3.68, "Ag–Ag": 3.73, "Ag–Al": 3.78}, "lowest_mixture_of_other_formulas": [{"formula": "AgAlS2", "space_group": "I-42d", "share_of_atoms": 0.5, "formation_energy_eV_per_atom": -0.913, "structure_is_from": "the Materials Project"}, {"formula": "AgSbS2", "space_group": "C2/c", "share_of_atoms": 0.5, "formation_energy_eV_per_atom": -0.264, "structure_is_from": "the Materials Project"}], "energy_above_that_mixture_meV_per_atom": 92}, "notes_on_the_results": {"notes": ["DFT reaches this structure both by itself and after a learned potential has taken the relaxation's first steps. No distortion of lower symmetry was looked for, except any that an order of spins or orbitals brings, so the crystal may be unstable against one.", "The crystal's relaxation moved far from the starting structure.", "Through its 4 S, each Ag shares corners with 4 Ag (Ag–S–Ag 94 to 119°), 4 Al and 4 Sb. Through its 4 S, Al shares corners with 8 Ag and 4 Sb. Through its 4 S, Sb shares corners with 8 Ag and 4 Al.", "No moments survive from a start with parallel spins.", "The band gap is indirect, from a point near k = (0.27, 0.06, −0.23) to the zone-boundary point k = (0, 0, 0.5). The least direct gap lies at a point near k = (0.04, 0.03, −0.17). Here k is in the reciprocal axes of the conventional cell."]}, "run_times": {"relaxation_and_ground_state": ["The learned potential PET-MAD, first guess at the structure, which DFT may not use (8 atoms): 11 s on 4 vCPUs (AMD EPYC).", "r²SCAN single point, 3 runs (8 atoms): from 6 s (36 k-points) to 17 s (48 k-points, spin-polarised) on 4 vCPUs (AMD EPYC), summing to 40 s.", "r²SCAN single point (8 atoms, 240 k-points): 11 s on 16 vCPUs (AMD EPYC).", "r²SCAN relaxation (8 atoms, 60 k-points, 9 steps): 11 s on 16 vCPUs (AMD EPYC).", "r²SCAN relaxation (8 atoms, 36 k-points, 14 steps): 31 s on 4 vCPUs (AMD EPYC).", "r²SCAN single point with band energies (8 atoms, 60 k-points, bands at 149 k-points): 8 s on 16 vCPUs (AMD EPYC).", "r²SCAN single point with band energies, 2 runs (8 atoms, 60 k-points): 13 s (bands at 15 k-points) and 16 s (bands at 38 k-points) on 4 vCPUs (AMD EPYC).", "r²SCAN+SOC single point with band energies (8 atoms, 36 k-points, bands at 16 k-points): 8 s on 16 vCPUs (AMD EPYC).", "Together these used 18 vCPU-minutes."]}}